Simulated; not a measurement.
{"formula": "CdSe", "space_group": "F-43m", "property": "point defect", "of": {"defect": "Y on Cd's site"}, "method": {"name": "r²SCAN+rVV10 supercell at one k-point, searched from several starting structures in PBEsol, corrected for its size, and set against HSE06's band edges", "program": "VASP 6.6.1, with our DFT code for the band edges and the permittivity, and pydefect 0.10.1 for the correction", "known_error": "Twenty donors' levels were 0.15 eV from measured ones on average, but the seven deeper than 0.1 eV were 0.4 off and the worst 1.4; formation energies were 0.5 eV off for Schottky and Frenkel pairs, nearly all in halides, and a like calculation of neutral oxygen vacancies was 0.8 eV off."}, "notes": ["Charges from +1 to −1 were calculated, in a supercell of 54 atoms whose images lie 12.9 Å apart. There, at one mean-value k-point, away from Γ, VASP relaxed seven defect structures with PBEsol, and then, with r²SCAN+rVV10, the best at each charge that the defect held. A relaxation stops, often at its first step in the second functional, once it is predicted to gain under 4 meV more in the first or 8 meV in the second, and that gain is counted. One that runs out of steps may have up to 50 meV left. The size correction (after Kumagai and Oba) uses a static permittivity of 9.9.", "A DX centre isn't ruled out, since the search has missed that deep state of charge −1 in other such donors. Only the nearest neighbours are listed, so longer bonds may be left out."], "caution": "The crystal's structure or ground state is in some doubt; see the notes after the results.", "structure": {"cell": {"a": 6.101}, "sites": [["Cd", "4a", 0, 0, 0], ["Se", "4c", 0.25, 0.25, 0.25]], "relaxed_in": "r²SCAN+rVV10", "starting_structure": "a calculated one from the Materials Project"}, "values": {"host_band_gap_eV": 1.52, "stable_charges": [1, 0], "transition_levels": [{"charges": "+1/0", "above_valence_band_eV": 1.51, "below_conduction_band_eV": 0.01, "kind": "shallow donor"}], "formation_energy_with_fermi_level_at_valence_band_top_eV": {"+1": -0.47, "0": 1.04}, "formation_energy_with_fermi_level_in_mid_gap_eV": 0.29, "growth_for_these_energies": {"favours_the_defect": "most", "chemical_potentials_from_elements_at_0_K_eV": {"Y": -3.3, "Cd": 0.0}, "in_equilibrium_with": ["elemental Cd", "solid Y₂Se₃ from the Materials Project"]}}, "ground_state": {"method": "r²SCAN+rVV10", "program": "our DFT code", "energy_above_hull_meV_per_atom": 0, "magnetic_order": "none"}, "notes_on_the_results": {"notes": ["Aligned by the mean electrostatic potential, HSE06's valence-band top lies 0.27 eV below r²SCAN+rVV10's, and its conduction-band bottom 0.25 eV above r²SCAN+rVV10's, whose gap is 1.01 eV with the supercell's settings. Unless it is said below, a deep level stays put while those edges move, so its depth changes by that edge's shift.", "The level (+1/0) is shallow: no deeper state of its electron was found by a search that began in PBEsol, and a hydrogen-like model with a calculated band mass of 0.11 free-electron masses binds it by roughly 0.015 eV.", "At a charge of +1, it has 4 Se at 2.72 Å, where Cd had 4 Se at 2.64 Å.", "With the Fermi level less than 0.47 eV above the valence-band top its energy is below zero, so it would form until it had pushed the Fermi level back.", "The remaining notes are on the crystal's structure and ground state.", "At its size, the gap in r²SCAN+rVV10 is typically 20 to 40% too narrow, by our tests, and can be under half the real one."]}, "run_times": {"this_property": ["Our DFT code, r²SCAN single point, 2 runs (2 atoms): 3 s (6×6×6 k-mesh) and 4 s (9×9×9 k-mesh) on 4 vCPUs (Intel Xeon).", "Our DFT code, r²SCAN single point with band energies, 3 runs (2 atoms): from 3 s (6×6×6 k-mesh, bands at 2 k-points) to 4 s (7×7×7 k-mesh, bands at 4 k-points) on 4 vCPUs, summing to 11 s.", "Our DFT code, HSE06 single point with band energies (2 atoms, 7×7×7 k-mesh, bands at 1 k-point): 12 s on 16 vCPUs (AMD EPYC).", "Our DFT code, r²SCAN DFPT Γ-point phonons, permittivity and Born charges with their ground state (2 atoms, 7×7×7 k-mesh, 10×10×10 k-mesh for the density and further k-points of its own for the field's response): 19 s on 4 vCPUs (AMD EPYC).", "pydefect, finite-size charge corrections, 6 runs: 2 to 3 s each on 4 vCPUs (AMD EPYC), summing to 17 s.", "Its runs, timed or not, include those on the perfect crystal, and any on an element, but not those behind its hull of competing phases."]}}